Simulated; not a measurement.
{"formula": "LiTl3F6", "space_group": "Fm-3m", "property": "electric field gradients and quadrupole couplings", "method": {"name": "r²SCAN", "program": "dft", "known_error": "In our tests on 74 crystals, 83 quadrupole couplings of various elements lay typically 10% from the measured ones, and within 25% four times in five, though small ones can be far off."}, "notes": ["The gradients are for atoms at rest. Vzz is the tensor's principal value of largest size. A site's number counts its element's sites in the structure's order.", "Spin–orbit coupling is left out, which can move the gradients at and beside Tl. In our tests it moved some heavy elements' by next to nothing, and Bi's in Bi₂Se₃ by over half.", "The remaining notes are on the crystal's structure and ground state.", "The gap of a halide in r²SCAN is typically 25 to 35% too narrow, by our tests."], "structure": {"cell": {"a": 8.49}, "sites": [["Li", "4a", 0, 0, 0], ["Tl", "4b", 0.5, 0.5, 0.5], ["Tl", "8c", 0.25, 0.25, 0.25], ["F", "24e", 0.244, 0, 0]], "relaxed_in": "r²SCAN", "starting_structure": "a calculated one from the Open Quantum Materials Database"}, "values": {"sites": {"Li": {"Vzz_1e21_V_per_m2": 0.0}, "Tl1": {"Vzz_1e21_V_per_m2": 0.0}, "Tl2": {"Vzz_1e21_V_per_m2": 0.0}, "F": {"Vzz_1e21_V_per_m2": 9.25, "asymmetry": 0.0, "Vzz_axis": "along ⟨100⟩ (along its bonds to Li and Tl)"}}}, "ground_state": {"method": "r²SCAN", "program": "dft", "energy_above_hull_meV_per_atom": 10, "magnetic_order": "none"}, "notes_on_the_results": {"notes": ["Among the atoms of F, Vzz lies along 3 different directions.", "By Löwdin's projections, F's p orbital along the axis of Vzz holds 1.80 electrons, and the two across it 1.92 each on average. These counts move charge from anions to cations, so they compare only between sites with like neighbours, and to about 0.03 electron. In our tests an imbalance of under 0.2 electron followed the gradient poorly.", "The remaining notes are on the crystal's structure and ground state.", "The crystal's relaxation began in space group I4/m with 10 atoms in the primitive cell, and ended within 0.03 Å of the higher symmetry of space group Fm-3m."]}, "run_times": {"this_property": ["r²SCAN single point with electric field gradients (10 atoms, 6×6×6 k-mesh): 8 s on 4 vCPUs (Intel Xeon).", "r²SCAN single point (10 atoms, 6×6×6 k-mesh): 12 s on 4 vCPUs (Intel Xeon).", "Together these used 80 vCPU-seconds."]}}